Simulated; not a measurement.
{"formula": "Ga2Sn", "space_group": "I4/mmm", "property": "Mössbauer parameters", "of": {"nucleus": "119Sn"}, "method": {"name": "r²SCAN", "program": "dft", "known_error": "In our tests its isomer shifts missed 27 measured ones by 0.12 mm/s on average, and its splittings were typically a quarter off, and too large for tin(II)."}, "notes": ["The parameters are for atoms at rest. Velocities are for the γ ray of 23.87 keV. The splitting has the sign of eQVzz, for the excited level's tabulated quadrupole moment Q of −132 mb (Stone, IAEA, INDC(NDS)-0833, 2021).", "The isomer shift is against CaSnO₃ or SnO₂, from the density at the nucleus by a straight line that is fitted to the measured shifts of 27 sites. How well it ranks similar crystals hasn't been tested.", "Spin–orbit coupling is left out, which can move the gradients at and beside Sn. In our tests it moved some heavy elements' by next to nothing, and Bi's in Bi₂Se₃ by over half.", "The remaining notes are on the crystal's structure and ground state.", "r²SCAN puts grey tin, the reference for Sn, about 0.1 eV per atom too far below white tin, the metal (against the real difference in Mehl et al., arXiv:2010.07168). So a metal's formation energy can be about 0.1 eV too high for each Sn atom, as our fit to measured intermetallics also finds, with a wide scatter. That changes its energy above the hull only where elemental Sn is a competing phase."], "caution": "The crystal's structure or ground state is in some doubt; see the notes after the results.", "structure": {"cell": {"a": 3.263, "c": 11.927}, "sites": [["Ga", "4e", 0, 0, 0.3201], ["Sn", "2a", 0, 0, 0]], "relaxed_in": "r²SCAN", "starting_structure": "a calculated one from the Alexandria database"}, "values": {"sites": {"Sn": {"isomer_shift_mm_per_s": 2.8, "quadrupole_splitting_mm_per_s": 0.11, "Vzz_1e21_V_per_m2": -1.29, "asymmetry": 0, "Vzz_axis": "along c"}}}, "ground_state": {"method": "r²SCAN", "program": "dft", "energy_above_hull_meV_per_atom": 199, "magnetic_order": "none"}, "notes_on_the_results": {"notes": ["By Löwdin's projections, Sn's valence shell holds 1.54 s and 2.19 p electrons, of which the p orbital along the axis of Vzz holds 0.73 electrons, and the two across it 0.73 each on average. These counts move charge from anions to cations, so they compare only between sites with like neighbours, and to about 0.03 electron. In our tests an imbalance of under 0.2 electron followed the gradient poorly. In a few test crystals an s electron was worth about +3.6 mm/s of shift, and a p electron −0.4.", "The remaining notes are on the crystal's structure and ground state.", "The crystal's relaxation moved far from the starting structure."]}, "run_times": {"this_property": ["r²SCAN single point with electric field gradients (3 atoms, 18,000 k-points): 16 s on 16 vCPUs (AMD EPYC).", "r²SCAN single point with electric field gradients (3 atoms, 6,561 k-points): 10 s on 4 vCPUs (AMD EPYC).", "r²SCAN single point (3 atoms, 4,000 k-points): 12 s on 4 vCPUs (AMD EPYC).", "Together these used 5.7 vCPU-minutes."]}}